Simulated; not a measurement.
{"formula": "Zr3ZnAl3Ge2", "space_group": "P-62m", "property": "optical response and colour of a metal", "method": {"name": "r²SCAN", "program": "dft", "known_error": "In our tests on 21 metals, its reflectance near 633 nm missed the measured one by 4 percentage points in the median, but by 19 to 28 in copper, TiN and AuAl₂, and in an earlier test by 38 in VN."}, "notes": ["The spectrum is that of independent particles, without local fields or spin–orbit coupling. The free electrons' damping isn't calculated, but taken as 0.1 eV. The transitions between bands are smeared by 0.1 eV, and their lifetimes, which would smooth peaks and dips, are left out.", "A reflectance is a flat surface's at normal incidence, and the colour is that of its mirror reflection in daylight. They and ε are means over polarisations. The film is free-standing and has that mean ε, and the sunlight is AM1.5G. The sphere is far smaller than the wavelength, and a value for a range is a mean over photon energy. The dip is the lowest clear local minimum from 390 to 750 nm, and its place is only rough.", "The lowest plasmon is taken as the first energy at which ε₁ rises through zero with an ε₂ under 2, or under 5 if that zero is sharp. The strongest peak of energy loss can lie far higher. Over 8 eV ε₁ often grazes zero, so the plasmon can be many eV wide, and another zero could have counted. Its energy hasn't been tested against measurement."], "values": {"unscreened_plasma_energy_of_free_electrons_eV": 2.73, "least_unscreened_plasma_energy_over_polarisations_eV": 2.27, "polarisation_of_plasmon_and_onset": "across c", "lowest_plasmon_eV": 16.92, "interband_onset_eV": null, "reflectance_percent": {"450 nm": 55, "550 nm": 52, "633 nm": 52, "650 nm": 51}, "permittivity_at_633_nm": {"ε1": 12, "ε2": 23}, "dip_in_reflectance": {"wavelength_nm": 680, "reflectance_percent": 50}, "interband_ε2": {"0.5 eV": 28, "0.75 eV": 26, "1 eV": 28, "1.25 eV": 27, "1.5 eV": 27, "2 eV": 23, "3 eV": 21, "5 eV": 11}, "colour_CIELAB": {"L*": 77, "a*": 1, "b*": -3, "C*": 3}, "sunlight_absorbed_by_an_opaque_piece_percent": 46, "daylight_through_a_10_nm_film_percent": 17, "width_of_hyperbolic_range_eV": 0.0, "absorption_of_a_small_sphere_in_water_um2_per_um3": {"400 to 700 nm": 9.1, "700 to 1350 nm": 3.9}, "mean_interband_ε2_from_800_to_2500_nm": 27}, "structure": {"cell": {"a": 6.858, "c": 3.828}, "sites": [["Zr", "3f", 0.3932, 0, 0], ["Zn", "1a", 0, 0, 0], ["Al", "3g", 0.7477, 0, 0.5], ["Ge", "2d", "1/3", "2/3", 0.5]], "relaxed_in": "r²SCAN", "starting_structure": "a calculated one from the Alexandria database"}, "ground_state": {"method": "r²SCAN", "program": "dft", "energy_above_hull_meV_per_atom": 74, "magnetic_order": "none"}, "notes_on_the_results": {"notes": ["The free electrons' plasma energy is 2.73 eV (2.9 across c and 2.3 along c). The plasmon is given for light polarised across c, where the crystal conducts best. That polarisation's ε₁ first rises through zero at 0.58 eV, but with an ε₂ of 31 that is too damped to count as a plasmon. The lowest zero that is sharp, or has little loss, is the plasmon at 16.92 eV.", "Up to 8 eV, the mean ε₂ of the transitions between bands has a local peak of 30 at 2.6 eV. For light polarised across c, the ε₂ of the transitions between bands is already over 1 at 0.3 eV, the lowest energy that is looked at, so no onset is given. A clear window, in which it stays under 1 just above the plasmon, is looked for only where the plasmon lies under 5 eV.", "At 633 nm, depending on the polarisation, it reflects 51% across c and 54% along c, a contrast of 3 points.", "The absorption of a small sphere of it in water has no strong, clear peak between 0.5 and 5 eV, but rises to 47 μm² per μm³ by 5 eV. The sphere's plasmon needs ε₁ near −3.5 and a small ε₂.", "From 2.72 eV to 3.98 eV, ε₁ is negative for one polarisation and positive for another, and that is the widest of several such stretches. But to count as hyperbolic it has to be larger in size than ε₂ in both, and no such range is 0.05 eV wide. Within that stretch it comes nearest at 3.47 eV, where ε is −4.5 + 20i across c and 4.8 + 20i along c."]}, "run_times": {"this_property": ["r²SCAN single point with independent-particle optics (9 atoms, 539 k-points, 107 bands, k·p interpolation between the k-points): 55 s on 4 vCPUs (AMD EPYC)."]}}